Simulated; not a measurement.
{"film": "amorphous In–Ga–Zn oxide (In:Ga:Zn = 1:2:1)", "defect": "an oxygen vacancy", "method": "Plane-wave PAW DFT in VASP 6.6.1, with the potentials In_d, Ga_d_GW, Zn, O and H, at 450 eV, in a periodic amorphous cell of about 72 metal atoms, made self-consistent at the one k-point (¼, ¼, ¼). Each run begins with a rough one in PBEsol, which in a charged cell gives a BRMIX warning, as it starts from neutral atoms. Every run is a single point at a structure that r²SCAN relaxed in our DFT code, in a cell that a learned potential had quenched. A defect's structure is a minimum from a search about one site. It needn't be the lowest there, nor its charge the stable one. The cell has one defect for about 100 O, and a uniform background cancels any charge. Its O are matched to the perfect film's by the least movement, which also names any vacant site, and a distance from the defect is from the nearest of that site and its H. The O K edge is the absorption of X-rays by one O's 1s electron, in the dipole approximation, as the mean of three polarisations. The cell is made self-consistent, without spin, with a whole 1s electron or half of one taken from that O and from the cell, in the meta-GGA r²SCAN or LAK. With that density held, the empty levels are found at four special k-points. A line's energy is its level, plus the cost in total energy of the whole hole in the same functional, plus one constant for each method, which puts crystalline ZnO's highest peak at 537.6 eV, the median of seven published spectra, which span 1.1 eV. Lines are Gaussians, 1 eV wide at half height, and there are no vibrations or excitations of a second electron. Everything is for 528 to 548 eV. The edge is where the cross-section first reaches 0.25 Mb, the mean energy is weighted by it, and a peak is a maximum that stands out by 3% of the highest. An initial-state shift is the depth of r²SCAN's 1s level with no hole, less the mean in the perfect cell. For that, the levels of the half of the atoms that lie furthest from the defect are aligned with the perfect cell's. The O is the hydroxyl's, or at a vacancy the one within 4 Å whose level the vacancy changes most, up or down. It's compared with the O at the same site of the perfect film. A film's spectrum would be the mean over all its O. The initial-state shifts aren't corrected for the charged defect's periodic images or background. In, Ga and Zn count as bonded to O within 2.65, 2.35 and 2.5 Å, and to H within 2.45, 2.2 and 2.25, and H to O within 1.3.", "film's_making": "The film is modelled by 8 cubic, periodic and stoichiometric cells of 171 atoms, with no surface and no hydrogen of their own. A learned potential cooled each from a melt, at 10 K/ps from 1,900 to 700 K, at no pressure. r²SCAN relaxed the cells to zero pressure, though a cube keeps a shear stress of about 1 GPa, and aged them: it put a vacancy (neutral, and +2) or a proton at each O, or a hydride beside each metal atom, relaxed, undid that and relaxed again, and kept any form that was over 0.04 eV lower with no O–O or metal–metal bond. A wider search can still find lower ones. A sputtered or ALD film isn't made so, and its structure may differ.", "known_errors": "At three sites in r²SCAN with a whole hole, a 3×3×3 mesh in place of the four k-points changed the cross-section by 1% on average, and moved the edge and peaks by at most 0.1 eV, though a faint peak can come or go. No larger cell was tried, and no second code has repeated a spectrum.", "lab_check": "Six measured peaks of crystalline β-Ga₂O₃, In₂O₃ and Mg(OH)₂ were compared with our nearest ones. On the scale that we had fixed beforehand, from the highest peaks of ZnO and MgO, r²SCAN's with a whole hole were 1.0 eV off on average, or 30% of the peaks' spacing, which misses our bar of 15%. That matched different peaks of MgO, so after seeing the spectra we set the scale here on ZnO alone. On it the miss is 0.5 eV (15%) with a whole hole in either functional, which is no fresh test. Half a hole does as well on the oxides, but gives no separate first peak in the hydroxide. The heights weren't checked, and we found no measured spectrum of a film like these or of a defect.", "series": "O K edges: oxygen vacancies in amorphous In–Ga–Zn oxide (In:Ga:Zn = 1:2:1)", "cell": {"name": "cell 6, site 110", "atoms_with_no_defect": "In18 Ga36 Zn18 O99", "side_Å": 13.02, "film's_density_g/cm³": 5.66}, "charge": "+2", "metals_about_the_vacant_site_in_the_perfect_film": "InGaZn", "atoms_within_4_Å_of_the_defect_or_described_below,_by_their_numbers_in_this_cell,_xyz_in_Å": "the vacant site: 0.00 0.00 0.00; O 146: -1.38 0.18 -0.75; Ga 41: -0.99 -1.64 -0.17; Zn 61: 0.48 1.29 -1.57; O 111: 0.44 -2.37 -1.14; O 81: 0.73 2.64 -0.23; O 116: -0.90 -2.17 1.55; O 93: 2.74 -1.12 0.56; In 5: 2.25 0.55 1.95; O 131: 2.36 0.63 -1.82; O 82: -1.34 1.62 2.25; In 11: -2.66 1.43 0.62; In 1: -1.57 -0.59 2.93; O 94: 0.68 -0.08 3.31; Ga 42: -2.73 -0.57 -1.94; Ga 30: 2.29 -2.40 -0.73; Zn 67: -0.18 3.09 1.41; O 153: -2.48 -2.20 -1.05; O 79: -0.35 1.21 -3.29; O 168: -3.20 -0.36 1.57; Zn 56: 3.87 0.26 -0.68; O 127: 1.41 2.53 2.68", "about_this_form": ["This form is a minimum in r²SCAN, but not in HSE06. Relaxing it in HSE06 in our DFT code led to another structure, with a move of 1.2 Å and a formation energy about 0.6 eV lower. All values here, HSE06's included, are at r²SCAN's structure.", "A wider search in r²SCAN has since found a lower form at this site and charge.", "The film doesn't go back once this defect is undone, so its changes include a lasting rearrangement."], "O": "atom 146", "is": "the most changed O within 4 Å", "neighbours_(and_how_many_O_each_metal_has)": "Ga at 1.95 Å (4 O), Ga at 1.95 Å (4 O), In at 2.25 Å (5 O), Zn at 2.32 Å (4 O)", "from_the_defect_Å": 1.58, "in_the_perfect_film": "Ga at 1.82 Å (4 O), Zn at 1.97 Å (4 O), In at 2.05 Å (5 O)", "moved_from_there_Å": 1.37, "initial-state_shift_in_r²SCAN_eV": 1.28, "of_which_the_change_from_the_perfect_film_eV": 1.25, "absorption_in_the_perfect_film": {"cross-section_in_Mb_at_every_0.5_eV_from_528_eV": {"r²SCAN, whole hole": "0.00 0.00 0.00 0.00 0.00 0.02 0.09 0.20 0.32 0.47 0.59 0.76 1.00 1.09 1.03 0.87 0.76 0.68 0.57 0.52 0.54 0.58 0.66 0.68 0.67 0.66 0.57 0.45 0.40 0.39 0.39 0.38 0.35 0.32 0.31 0.33 0.37 0.39 0.38 0.39 0.40", "r²SCAN, half a hole": "0.00 0.00 0.00 0.00 0.01 0.03 0.09 0.20 0.35 0.44 0.49 0.65 0.88 1.06 1.08 1.00 0.97 0.84 0.73 0.71 0.68 0.72 0.77 0.78 0.83 0.85 0.72 0.59 0.53 0.51 0.51 0.46 0.42 0.37 0.36 0.39 0.42 0.43 0.43 0.44 0.45", "LAK, whole hole": "0.00 0.00 0.00 0.00 0.00 0.03 0.11 0.22 0.35 0.47 0.58 0.78 1.03 1.10 1.02 0.84 0.69 0.60 0.52 0.50 0.51 0.55 0.63 0.65 0.65 0.64 0.54 0.45 0.41 0.37 0.36 0.35 0.33 0.32 0.32 0.34 0.37 0.37 0.36 0.38 0.38"}, "peaks_in_eV_(and_Mb)": {"r²SCAN, whole hole": "534.5 (1.09), 539.3 (0.68)", "r²SCAN, half a hole": "534.8 (1.10), 540.3 (0.86)", "LAK, whole hole": "534.4 (1.10), 540.2 (0.65)"}, "edge_eV": {"r²SCAN, whole hole": 531.72, "r²SCAN, half a hole": 531.67, "LAK, whole hole": 531.63}, "mean_energy_eV": {"r²SCAN, whole hole": 538.59, "r²SCAN, half a hole": 538.87, "LAK, whole hole": 538.51}}, "absorption_with_the_defect": {"cross-section_in_Mb_at_every_0.5_eV_from_528_eV": {"r²SCAN, whole hole": "0.00 0.00 0.00 0.00 0.00 0.00 0.02 0.09 0.23 0.57 1.02 1.26 1.27 1.22 0.96 0.73 0.71 0.71 0.76 0.82 0.75 0.57 0.43 0.38 0.37 0.37 0.39 0.39 0.39 0.41 0.43 0.41 0.41 0.43 0.41 0.35 0.31 0.29 0.30 0.33 0.36", "r²SCAN, half a hole": "0.00 0.00 0.00 0.00 0.00 0.00 0.03 0.11 0.28 0.51 0.78 1.04 1.26 1.41 1.24 1.00 0.90 0.89 1.00 1.10 0.97 0.73 0.59 0.53 0.48 0.48 0.49 0.49 0.51 0.53 0.50 0.49 0.51 0.50 0.43 0.38 0.35 0.35 0.37 0.39 0.41", "LAK, whole hole": "0.00 0.00 0.00 0.00 0.00 0.00 0.03 0.11 0.31 0.70 1.03 1.16 1.19 1.15 0.90 0.70 0.69 0.69 0.74 0.80 0.72 0.54 0.40 0.36 0.35 0.36 0.38 0.39 0.39 0.40 0.43 0.42 0.41 0.42 0.40 0.34 0.30 0.29 0.31 0.33 0.35"}, "peaks_in_eV_(and_Mb)": {"r²SCAN, whole hole": "533.7 (1.27), 537.5 (0.82), 542.9 (0.43)", "r²SCAN, half a hole": "534.5 (1.41), 537.5 (1.10), 542.4 (0.53)", "LAK, whole hole": "534.2 (1.20), 537.5 (0.80), 543.1 (0.43)"}, "edge_eV": {"r²SCAN, whole hole": 532.04, "r²SCAN, half a hole": 531.94, "LAK, whole hole": 531.9}, "mean_energy_eV": {"r²SCAN, whole hole": 538.16, "r²SCAN, half a hole": 538.42, "LAK, whole hole": 538.14}}, "change_from_the_perfect_film_eV": {"edge": {"r²SCAN, whole hole": 0.32, "r²SCAN, half a hole": 0.27, "LAK, whole hole": 0.27}, "mean energy": {"r²SCAN, whole hole": -0.42, "r²SCAN, half a hole": -0.45, "LAK, whole hole": -0.37}}, "run_times": ["r²SCAN ground state, with core levels and field gradients, in VASP, 2 runs (170 to 171 atoms): 1,031 to 1,251 s each on 16 vCPUs (AMD EPYC, Intel Xeon).", "r²SCAN single point with a core hole, and its absorption at that density, in VASP, 2 runs (170 to 171 atoms): 2,027 to 2,324 s each on 16 vCPUs (AMD EPYC, Intel Xeon).", "r²SCAN single point with half a core hole, and its absorption at that density, in VASP, 2 runs (170 to 171 atoms): 2,034 to 2,934 s each on 16 vCPUs (AMD EPYC).", "LAK single point with a core hole, and its absorption at that density, in VASP, 2 runs (170 to 171 atoms): 2,353 to 2,967 s each on 16 vCPUs (AMD EPYC).", "LAK ground state, with core levels and field gradients, in VASP, 2 runs (170 to 171 atoms): 949 to 1,384 s each on 16 vCPUs (AMD EPYC, Intel Xeon)."]}